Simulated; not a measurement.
{"formula": "Cs3Cu2I5", "space_group": "Pnma", "property": "relaxed structure and ground state", "method": {"name": "SCAN", "program": "VASP 6.6.1", "in_general": "The crystal is relaxed with density functional theory in VASP, a plane-wave PAW code, using SCAN, a meta-GGA functional, with spin. DFT starts from a learned potential's guess (PET-MAD or PET-OMat) where that lies near the starting structure, and from the starting structure too where the guess goes far. A few collinear magnetic orders are tried wherever a moment survives, and the relaxation keeps the starting symmetry unless such an order lowers it. All this is at 0 K, for perfectly ordered crystals, without zero-point energy, spin–orbit coupling, a Hubbard U or long-range dispersion forces. VASP gives the energies, forces and stresses, and our own optimiser moves the atoms and the cell, with the stress corrected for the finite cutoff.", "caveats": ["Spin–orbit coupling, which is left out, may narrow this gap. In our tests on 207 iodides, pooled over methods from PBE and r²SCAN to hybrids and G₀W₀, it took 0.2 eV off the gap in the median, and up to 0.5."]}, "structure": {"cell": {"a": 10.241, "b": 11.704, "c": 14.343}, "sites": [["Cs", "4c", 0.0911, 0.25, 0.0491], ["Cs", "8d", 0.0513, 0.512, 0.3241], ["Cu", "4c", 0.212, 0.25, 0.4584], ["Cu", "4c", 0.2441, 0.25, 0.6268], ["I", "4c", 0.1629, 0.25, 0.7912], ["I", "4c", 0.293, 0.25, 0.2893], ["I", "4c", 0.4639, 0.25, 0.0134], ["I", "8d", 0.1933, 0.5616, 0.051]], "relaxed_in": "SCAN", "starting_structure": "a measured one from the Crystallography Open Database", "before_relaxation": {"space_group": "Pnma", "cell": {"a": 10.174, "b": 11.653, "c": 14.362}, "sites": [["Cs", "4c", 0.0948, 0.25, 0.0506], ["Cs", "8d", 0.0524, 0.5103, 0.3217], ["Cu", "4c", 0.2125, 0.25, 0.4527], ["Cu", "4c", 0.2409, 0.25, 0.6299], ["I", "4c", 0.1574, 0.25, 0.7931], ["I", "4c", 0.3012, 0.25, 0.2837], ["I", "4c", 0.4682, 0.25, 0.0108], ["I", "8d", 0.1918, 0.5609, 0.0516]]}}, "values": {"volume_Å3_per_atom": 42.98, "density_g_per_cm3": 4.48, "formation_energy_eV_per_atom": -1.133, "band_gap_eV": 2.84, "least_direct_gap_eV": 2.84, "magnetic_order": "none"}, "measured": ["Measured at an unlisted temperature: a = 10.174 Å, b = 11.653 Å and c = 14.362 Å (Jiang et al., RSC Advances, 2023; COD 7246300). The relaxed volume is 1.0% larger. In the measured cell, the relaxed fractional coordinates put every atom within 0.12 Å of its measured place. One Cu atom's nearest Cu in the measured crystal lies at 2.56 Å, and in the relaxed one those two lie 2.44 Å apart. Either the calculation or the measurement may be at fault, since published coordinates are often much less sure than the cell."], "notes_on_the_results": {"notes": ["Relaxed Cs₃Cu₂I₅: space group Pnma, 40 atoms in the primitive cell, 42.98 Å³ per atom, 4.48 g/cm³", "Neighbours: Cs1 has 8 I at 3.77 to 4.02 Å and 1 Cu at 3.88 Å [CsI₈ triangular dodecahedron]. Cs2 has 9 I at 3.89 to 4.36 Å and 2 Cu at 3.98 and 4.17 Å. Cu1 has 1 Cu at 2.44 Å and 4 I (1 at 2.56, 1 at 2.57 and 2 at 2.75 Å) [CuI₄ tetrahedron, angles 106 to 118°]. Cu2 has 1 Cu at 2.44 Å and 4 I (1 at 2.50, 2 at 2.54 and 1 at 3.50 Å) [CuI₄, with angles of 88, 106, 119 and 120°]. I1 has 1 Cu at 2.50 Å and 5 Cs (1 at 3.77, 2 at 3.91 and 2 at 4.07 Å). I2 has 1 Cu at 2.56 Å and 6 Cs at 3.83 to 4.36 Å. I3 has 2 Cu at 2.57 and 3.50 Å and 5 Cs (1 at 3.85, 2 at 3.89 and 2 at 3.95 Å). I4 has 2 Cu at 2.54 and 2.75 Å (55° apart) and 5 Cs at 3.79 to 4.26 Å.", "Formation energy: −1.133 eV per atom, from bcc Cs (space group Im-3m), fcc Cu (space group Fm-3m) and solid I₂ (space group Cmce).", "Magnetism: no moments survive from a start with parallel spins.", "Band gap (SCAN): 2.84 eV, direct, at Γ. Spin–orbit coupling, which is left out, may narrow this gap. In our tests on 207 iodides, pooled over methods from PBE and r²SCAN to hybrids and G₀W₀, it took 0.2 eV off the gap in the median, and up to 0.5."]}, "run_times": {"this_calculation": ["The learned potential PET-MAD, first guess at the structure, which DFT may not use (40 atoms): 18 s on 4 vCPUs (AMD EPYC).", "VASP, SCAN single point (40 atoms, 4 k-points, spin-polarised, light settings): 17 min on 16 vCPUs (Intel Xeon).", "The learned potential PET-OMat, finite-difference Hessian to precondition DFT's relaxation, 2 runs (40 atoms): 9 to 16 s each on 4 vCPUs (AMD EPYC).", "VASP, SCAN relaxation, 2 runs (40 atoms): 56 min (3×3×3 k-mesh, 3 steps) and 60 min (4 k-points, 6 steps) on 32 vCPUs.", "VASP, SCAN single point with band energies (40 atoms, 8 k-points, bands at 47 k-points): 72 min on 32 vCPUs (Intel Xeon).", "Together these used 104 vCPU-hours."]}}